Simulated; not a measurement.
{"formula": "In3AlN4", "space_group": "Cm", "property": "lattice thermal conductivity", "of": {"temperature_K": 600}, "method": {"name": "the phonons' Boltzmann equation with three-phonon, four-phonon and isotope scattering, and wave-like tunnelling between branches, on forces from r²SCAN", "program": "The DFT code, phono3py 4.13 and FourPhonon 1.3, with our own scripts for the force constants", "known_error": "In our test of r²SCAN near 300 K on 44 crystals that are bonded in three dimensions, it lay typically 13% above single crystals' measured values and 50% above polycrystals', and one in ten was off by a factor of 2."}, "notes": ["The conductivity is the ordered model's. Scattering by disorder is left out, so the disordered alloy's may be several times lower, above all where it mixes unlike masses.", "The conductivity is a mean over directions, for the perfect lattice as it is at 0 K, whether or not that survives to this temperature.", "The force constants were fitted to the forces in 178 randomly displaced supercells, with Born charges found by perturbation theory with r²SCAN.", "The strongest bonds set the cubic forces' share, which says little of a loosely held atom.", "The carriers' medians are weighted by the heat that each mode carries, and that of the free path needn't be the product of the other two. These medians follow whichever modes still carry the heat, so more scattering can raise them.", "Branches are counted from the lowest at each wavevector.", "The phonons' mesh has 1,350 wavevectors, and a listed mode's share of the heat is that of all its equivalent wavevectors together. The modes nearest Γ also stand for the longer waves that the mesh misses, so their shares, and those of the lowest frequencies, depend on the mesh.", "Tunnelling between branches is in the conductivity, and is left out of the shares of the heat and of the medians. Tunnelling isn't calculated again for any figure in grains, with one isotope or without four-phonon scattering.", "The grains' walls are taken to scatter every phonon.", "Wavevectors q are in the reciprocal axes of the conventional cell."], "values": {"conductivity_W_per_m_K": 24, "conductivity_by_axis_W_per_m_K": {"a": 21, "b": 28, "c": 22}, "isotopically_pure_conductivity_W_per_m_K": 24, "conductivity_in_100_nm_grains_W_per_m_K": 12, "lattice_thermal_diffusivity_mm2_per_s": 8.8, "isochoric_heat_capacity_MJ_per_m3_K": 2.69, "heat_carriers": {"median_free_path_nm": 110, "median_speed_km_per_s": 2.9, "median_lifetime_ps": 36, "percent_of_heat_capacity_that_carries_half_the_heat": 1.4}, "frequency_below_which_heat_is_carried_cm-1": {"50%": 74, "90%": 145}, "percent_of_heat_by_frequency_cm-1": {"0 to 25": 7, "25 to 50": 21, "50 to 75": 23, "75 to 100": 20, "100 to 125": 13, "125 to 150": 8, "150 to 175": 3, "175 to 200": 1, "200 to 225": 1, "over 225": 5}, "percent_of_heat_by_branch": {"1": 24, "2": 27, "3": 24, "4": 6, "5": 4, "6": 5, "7 to 24": 11}, "modes_that_carry_the_most_heat": [{"branch": 3, "at": "q = (0, 0, 1/9)", "equivalent_wavevectors": 2, "frequency_cm-1": 44, "speed_km_per_s": 6.1, "lifetime_ps": 140, "percent_of_heat": 2.2}, {"branch": 3, "at": "q = (1/5, 1/15, −1/9)", "equivalent_wavevectors": 4, "frequency_cm-1": 57, "speed_km_per_s": 5.8, "lifetime_ps": 74, "percent_of_heat": 1.9}, {"branch": 3, "at": "q = (1/5, 1/15, 0)", "equivalent_wavevectors": 4, "frequency_cm-1": 54, "speed_km_per_s": 5.9, "lifetime_ps": 72, "percent_of_heat": 1.8}, {"branch": 3, "at": "q = (0, 1/15, 0)", "equivalent_wavevectors": 2, "frequency_cm-1": 41, "speed_km_per_s": 6.1, "lifetime_ps": 100, "percent_of_heat": 1.7}, {"branch": 3, "at": "q = (1/5, 0, −1/9)", "equivalent_wavevectors": 2, "frequency_cm-1": 42, "speed_km_per_s": 6.1, "lifetime_ps": 99, "percent_of_heat": 1.6}, {"branch": 3, "at": "q = (0, 1/15, 1/9)", "equivalent_wavevectors": 4, "frequency_cm-1": 59, "speed_km_per_s": 5.8, "lifetime_ps": 60, "percent_of_heat": 1.5}, {"branch": 3, "at": "q = (1/5, 0, 0)", "equivalent_wavevectors": 2, "frequency_cm-1": 41, "speed_km_per_s": 6.7, "lifetime_ps": 81, "percent_of_heat": 1.4}, {"branch": 1, "at": "q = (0, 1/15, 0)", "equivalent_wavevectors": 2, "frequency_cm-1": 20, "speed_km_per_s": 3.1, "lifetime_ps": 280, "percent_of_heat": 1.3}], "heat_capacity_weighted_anharmonic_linewidth_percent_of_frequency": 0.97, "cubic_forces_at_classical_thermal_displacements_percent_of_harmonic": 23, "four_phonon_percent_of_heat_carrying_phonons_scattering": 11, "tunnelling_percent_of_conductivity": 1}, "structure": {"cell": {"a": 12.596, "b": 3.421, "c": 5.952, "beta": 117.86}, "sites": [["In", "2a", 0, 0, 0], ["In", "2a", 0.2424, 0, 0.9055], ["In", "2a", 0.4867, 0, 0.4897], ["Al", "2a", 0.7442, 0, 0.4169], ["N", "2a", 0.1964, 0, 0.2227], ["N", "2a", 0.4326, 0, 0.0973], ["N", "2a", 0.6818, 0, 0.6555], ["N", "2a", 0.9157, 0, 0.5901]], "relaxed_in": "r²SCAN", "starting_structure": "an ordered model of a disordered alloy, made by putting other elements into a structure from the Materials Project or the Crystallography Open Database and relaxing it with the learned potential PET-OMat"}, "ground_state": {"method": "r²SCAN", "program": "dft", "energy_above_hull_meV_per_atom": 69, "magnetic_order": "none"}, "notes_on_the_results": {"notes": ["The conductivity would be 14% higher without four-phonon scattering, and 2% lower in the relaxation-time approximation.", "Our own correction for the longest sound waves, which phono3py's mesh samples poorly, gives 11% of the conductivity.", "A separate calculation of its harmonic spectrum, by frozen waves, found no imaginary mode at its own wavevectors.", "The remaining notes are on the crystal's structure and ground state.", "At its size, the gap in r²SCAN is typically 20 to 40% too narrow, by our tests, and can be under half the real one."]}, "run_times": {"this_property": ["Drawing of randomly displaced supercells: 2 s on 4 vCPUs (AMD EPYC).", "r²SCAN single point, 152 runs: from 8 s (24 atoms, 18 k-points) to 23 s (40 atoms, 12 k-points) on 4 vCPUs, summing to 37 min.", "r²SCAN single point, 30 runs: from 6 s (40 atoms, 15 k-points) to 15 s (40 atoms, 32 k-points) on 16 vCPUs (AMD EPYC), summing to 4.2 min.", "r²SCAN DFPT permittivity and Born charges with their ground state (8 atoms, 384 k-points, 384-point k-mesh for the density and further k-points of its own for the field's response): 72 s on 16 vCPUs (AMD EPYC).", "phono3py and FourPhonon, phonon Boltzmann transport with three-phonon scattering and randomly sampled four-phonon processes, after a fit of force constants to given forces (8 atoms, 1,350 three-phonon q-points): 5.4 min on 16 vCPUs (Intel Xeon).", "Together these used 5.3 vCPU-hours."]}}